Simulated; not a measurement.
{"formula": "LiMo3O4(PO4)3", "space_group": "P-1", "property": "relaxed structure and formation energy", "method": {"name": "r²SCAN+U (U = 2.7 eV on Mo)", "program": "dft", "known_error": "On oxides and halides with a U in our tests, it missed measured formation enthalpies by 0.03 eV per atom and volumes by 1% on average. Its competing phases and elements may have used any of our builds. Put on one zero, their energies agreed within 0.13 meV per atom in nine of ten, but about one magnetic run in fifty ended in another state."}, "notes": ["A learned potential took the relaxation's first steps, and DFT finished it. No distortion of lower symmetry was looked for, except any that an order of spins or orbitals brings, so the crystal may be unstable against one.", "The hull is built from a list of measured and predicted phases of these elements, in the same method. Most of those were relaxed by a learned potential and then loosely by DFT, which in a few left the potential's cell as it was.", "The energies of the metals with a U, and of O₂, F₂ and Cl₂, each have a shift that is fitted to measured formation enthalpies.", "A label such as Mo1 counts that element's sites, in the structure's order.", "The formation energy is relative to bcc Li, Mo's fitted energy, black P (measured enthalpies usually start from red P or else from white P, which lies higher) and O₂'s fitted energy.", "Our list of phases has no other structure of this formula, so none was compared.", "The gap in r²SCAN+U may be too narrow, but a U on Mo or W can also open a gap in a crystal that is really a metal.", "r²SCAN+U can choose the wrong magnetic order, or give one to a crystal that really has none.", "A U can give moments to a compound with one d electron that really has none, as it does the metal SrVO₃, and VO₂, whose ions really pair."], "caution": "Some of these results are doubtful; see the notes after them.", "structure": {"cell": {"a": 6.382, "b": 7.738, "c": 12.541, "alpha": 79.67, "beta": 77.46, "gamma": 81.34}, "sites": [["Li", "2i", 0.0844, 0.3423, 0.3224], ["Mo", "2i", 0.0923, 0.2597, 0.8376], ["Mo", "2i", 0.2949, 0.7899, 0.4702], ["Mo", "2i", 0.4627, 0.8068, 0.8463], ["P", "2i", 0.0587, 0.1539, 0.1112], ["P", "2i", 0.1901, 0.161, 0.5704], ["P", "2i", 0.446, 0.5131, 0.6871], ["O", "2i", 0.0264, 0.2453, 0.4956], ["O", "2i", 0.0682, 0.9558, 0.1107], ["O", "2i", 0.0968, 0.5671, 0.1721], ["O", "2i", 0.1133, 0.2145, 0.6845], ["O", "2i", 0.1245, 0.2512, 0.9945], ["O", "2i", 0.1661, 0.7676, 0.8328], ["O", "2i", 0.2141, 0.9593, 0.5851], ["O", "2i", 0.2168, 0.1881, 0.1816], ["O", "2i", 0.2676, 0.6005, 0.6245], ["O", "2i", 0.3034, 0.9574, 0.3656], ["O", "2i", 0.3525, 0.3893, 0.7909], ["O", "2i", 0.3628, 0.5845, 0.3843], ["O", "2i", 0.3748, 0.0293, 0.8437], ["O", "2i", 0.4003, 0.2356, 0.512], ["O", "2i", 0.4357, 0.7163, 0.9788], ["O", "2i", 0.449, 0.3457, 0.2727]], "relaxed_in": "r²SCAN+U (U = 2.7 eV on Mo)", "before_relaxation": {"source": "a measured one from the Crystallography Open Database", "space_group": "P-1", "cell": {"a": 6.374, "b": 7.709, "c": 12.529, "alpha": 80.03, "beta": 77.62, "gamma": 81.8}, "sites": [["Li", "2i", 0.086, 0.327, 0.328], ["Mo", "2i", 0.0906, 0.259, 0.839], ["Mo", "2i", 0.2956, 0.7891, 0.4692], ["Mo", "2i", 0.4628, 0.8036, 0.8487], ["P", "2i", 0.059, 0.1559, 0.1104], ["P", "2i", 0.1889, 0.1586, 0.5727], ["P", "2i", 0.4432, 0.5149, 0.6865], ["O", "2i", 0.0244, 0.2478, 0.5], ["O", "2i", 0.0671, 0.958, 0.1095], ["O", "2i", 0.1072, 0.5774, 0.1661], ["O", "2i", 0.1184, 0.2105, 0.687], ["O", "2i", 0.1272, 0.2529, 0.9943], ["O", "2i", 0.1653, 0.7656, 0.8345], ["O", "2i", 0.2048, 0.9569, 0.585], ["O", "2i", 0.2154, 0.1913, 0.1819], ["O", "2i", 0.2673, 0.6012, 0.6219], ["O", "2i", 0.3019, 0.9547, 0.3645], ["O", "2i", 0.3468, 0.3923, 0.7903], ["O", "2i", 0.3658, 0.5842, 0.3837], ["O", "2i", 0.3809, 0.0255, 0.8487], ["O", "2i", 0.4013, 0.2284, 0.5128], ["O", "2i", 0.4377, 0.7114, 0.981], ["O", "2i", 0.451, 0.3437, 0.2734]]}}, "values": {"formation_energy_eV_per_atom": -2.244, "energy_above_hull_meV_per_atom": 15, "band_gap_eV": 1.74, "gap_is_direct": false, "least_direct_gap_eV": 1.86, "density_g_per_cm3": 3.62, "volume_Å3_per_atom": 12.84, "magnetic_order": "ferrimagnetic", "kind_of_order_is_decided_in_this_method": true, "net_moment_μB_per_formula_unit": 0.0, "dimensions_of_bonding": 3, "is_polar": false, "nearest_neighbours_Å": {"P–O": 1.52, "Mo–O": 1.67, "Li–O": 2.14}, "neighbours": {"Li": "5 O at 2.14 to 2.32 Å", "Mo1": "6 O (1 at 1.67, 4 at 1.99 to 2.02 and 1 at 2.34 Å) [MoO₆ octahedron, uneven bonds, angles 78 to 106°]", "Mo2": "6 O (1 at 1.67 and 5 at 1.98 to 2.20 Å) [MoO₆ octahedron, uneven bonds, angles 78 to 101°]", "Mo3": "5 O (2 at 1.67 to 1.73 and 3 at 2.00 to 2.01 Å, the nearest two 107° apart)", "P1, P2 and P3": "4 O at 1.52 to 1.57 Å", "O1, O8, O9 and O16": "1 P at 1.53 to 1.57 Å, 1 Mo at 2.00 to 2.20 Å and 1 Li at 2.14 to 2.28 Å", "O2, O4, O5, O6, O7, O11, O12 and O14": "1 P at 1.52 to 1.54 Å and 1 Mo at 1.98 to 2.05 Å (P–O–Mo 131 to 165°)", "O3": "1 Mo at 1.67 Å and 1 Li at 2.32 Å", "O10 and O15": "1 Mo at 1.67 Å", "O13": "2 Mo at 1.73 and 2.34 Å (149° apart)"}, "shortest_distances_of_other_pairs_Å": {"Li–Mo": 3.28, "Mo–Mo": 3.92}, "lowest_mixture_of_other_formulas": [{"formula": "MoO(PO4)", "space_group": "P4/n", "share_of_atoms": 0.609, "formation_energy_eV_per_atom": -2.251, "structure_is_from": "the Materials Project"}, {"formula": "LiMoO2(PO4)", "space_group": "P2_1/c", "share_of_atoms": 0.391, "formation_energy_eV_per_atom": -2.272}], "energy_above_that_mixture_meV_per_atom": 15}, "measured": ["Measured at an unlisted temperature: a = 6.374 Å, b = 7.709 Å, c = 12.529 Å, α = 80.03°, β = 77.62° and γ = 81.80° (Hoareau et al., Materials Research Bulletin, 1995; COD 1001635). The relaxed volume is 0.3% larger. In the measured cell, the relaxed fractional coordinates put every atom within 0.13 Å of its measured place.", "Measured: volume 12.80 Å³/atom (diffraction)."], "notes_on_the_results": {"notes": ["Through its 5 O, Li shares edges with 2 Mo, and corners with 1 Mo and 4 P. Through its 6 O, Mo1 shares corners with 1 Li, 1 Mo (Mo–O–Mo 149°) and 4 P. Through its 6 O, Mo2 shares an edge with 1 Li, and corners with 5 P. Through its 5 O, Mo3 shares an edge with 1 Li, and corners with 1 Mo (Mo–O–Mo 149°) and 3 P. Through their 4 O, P1 and P2 each share corners with 1 Li and 4 Mo. Through its 4 O, P3 shares corners with 2 Li and 4 Mo.", "The relaxed crystal is itself among the listed phases, one from the Materials Project, and the Materials Project or the COD lists a sample in its space group.", "Its opposed Mo moments are equal, as in an antiferromagnet, and it counts as ferrimagnetic only because no symmetry relates their sites.", "Occupations of the d shells' natural orbitals, out of 1 for each spin, with U = 2.7 eV on Mo: Mo1, majority 0.97, 0.41, 0.37, 0.36, 0.31 and minority 0.38, 0.32, 0.31, 0.30, 0.17; Mo2, majority 0.98, 0.42, 0.36, 0.35, 0.33 and minority 0.39, 0.32, 0.30, 0.29, 0.16; Mo3, 0.43, 0.42, 0.39, 0.37, 0.32 in both spins.", "The electrons with a U may settle in several states, and this is the lowest that a search found in this cell.", "The band gap runs from the top of the valence bands at the zone-boundary point k = (0, 0.5, 0) in the spin of the negative moments to the bottom of the conduction bands at the zone-boundary point k = (0.5, 0, 0.5) in the other. The least direct gap within one spin lies at the zone-boundary point k = (0.5, 0, 0). Here k is in the reciprocal axes of the conventional cell."]}, "run_times": {"relaxation_and_ground_state": ["The learned potential PET-MAD, first guess at the structure, which DFT may not use (46 atoms): 33 s on 4 vCPUs (AMD EPYC).", "r²SCAN+U single point, 49 runs: from 9 s (46 atoms, 18 k-points, light settings) to 2.5 min (92 atoms, 45 k-points, spin-polarised) on 16 vCPUs (AMD EPYC), summing to 27 min.", "r²SCAN+U search for the lowest filling of the orbitals, 2 runs (46 atoms, 6 k-points, spin-polarised, light settings): 16 to 73 s each on 16 vCPUs (AMD EPYC).", "r²SCAN+U relaxation (46 atoms, 18 k-points, spin-polarised, 12 steps): 66 s on 16 vCPUs (AMD EPYC).", "r²SCAN+U single point with band energies, 2 runs (46 atoms, 90 k-points, spin-polarised): 96 s (bands at 67 k-points) and 2.2 min (bands at 106 k-points) on 16 vCPUs (AMD EPYC).", "Together these used 8.9 vCPU-hours."]}}